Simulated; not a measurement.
{"formula": "Li2CuW2O8", "space_group": "P-1", "property": "lattice thermal conductivity", "of": {"temperature_K": 300}, "method": {"name": "the phonons' Boltzmann equation with three-phonon, four-phonon and isotope scattering but none by spins, and wave-like tunnelling between branches, on forces from r²SCAN", "program": "The DFT code, phono3py 4.13 and FourPhonon 1.3, with our own scripts for the force constants", "known_error": "In our test of r²SCAN near 300 K on 44 crystals that are bonded in three dimensions, it lay typically 13% above single crystals' measured values and 50% above polycrystals', and one in ten was off by a factor of 2. None of those was a metal or a magnet, or held hydrogen."}, "notes": ["The conductivity is a mean over directions, for the perfect lattice as it is at 0 K, whether or not that survives to this temperature.", "The force constants were fitted to the forces in 70 randomly displaced supercells, with Born charges found by perturbation theory with PBEsol+U, on the crystal as relaxed in that, with a U of 7 eV on Cu and 6.2 eV on W.", "The forces are those of the antiferromagnetic state that was calculated, at 0 K. Heat that the spins carry is left out, and so is their scattering of phonons. That scattering would lower the lattice's part, above all where the spins are disordered. In our test at 300 K, MnF₂, MnO and MnTe, and NiO and Fe₂O₃ with a U, came out at 0.7 to 1.4 times their measured conductivities, but Cr₂O₃ at 3.4 times.", "The strongest bonds set the cubic forces' share, which says little of a loosely held atom.", "The carriers' medians are weighted by the heat that each mode carries, and that of the free path needn't be the product of the other two. These medians follow whichever modes still carry the heat, so more scattering can raise them.", "Branches are counted from the lowest at each wavevector.", "The phonons' mesh has 567 wavevectors, and a listed mode's share of the heat is that of all its equivalent wavevectors together. The modes nearest Γ also stand for the longer waves that the mesh misses, so their shares, and those of the lowest frequencies, depend on the mesh.", "Tunnelling between branches is in the conductivity, and is left out of the shares of the heat and of the medians.", "The heat capacity and the diffusivity too are the vibrations' alone.", "Wavevectors q are in the reciprocal axes of the conventional cell.", "The values leave out spin–orbit coupling.", "The remaining notes are on the crystal's structure and ground state.", "r²SCAN can choose the wrong magnetic order, or give one to a crystal that really has none."], "caution": "The crystal's structure or ground state is in some doubt; see the notes after the results.", "values": {"conductivity_W_per_m_K": 4.8, "conductivity_by_axis_W_per_m_K": {"a": 5.3, "b": 5.3, "c": 4.5}, "principal_conductivities_W_per_m_K": [3.2, 4.8, 6.4], "isotopically_pure_conductivity_W_per_m_K": 4.8, "conductivity_in_100_nm_grains_W_per_m_K": 3.5, "conductivity_by_axis_within_one_100_nm_grain_W_per_m_K": {"a": 3.9, "b": 3.9, "c": 3.2}, "frequency_below_which_heat_is_carried_in_100_nm_grains_cm-1": {"50%": 69, "90%": 292}, "percent_of_heat_by_the_lowest_three_branches_in_100_nm_grains": 69, "lattice_thermal_diffusivity_mm2_per_s": 1.7, "isochoric_heat_capacity_MJ_per_m3_K": 2.86, "heat_carriers": {"median_free_path_nm": 28, "median_speed_km_per_s": 2.6, "median_lifetime_ps": 10, "percent_of_heat_capacity_that_carries_half_the_heat": 0.88}, "frequency_below_which_heat_is_carried_cm-1": {"50%": 57, "90%": 237}, "percent_of_heat_by_frequency_cm-1": {"0 to 50": 43, "50 to 100": 35, "100 to 150": 6, "150 to 200": 4, "200 to 250": 3, "250 to 300": 3, "300 to 350": 2, "350 to 400": 1, "over 400": 4}, "percent_of_heat_by_branch": {"1": 24, "2": 28, "3": 26, "4": 3, "5": 2, "6": 1, "7 to 39": 16}, "modes_that_carry_the_most_heat": [{"branch": 3, "at": "q = (1/9, 0, 0)", "equivalent_wavevectors": 2, "frequency_cm-1": 41, "speed_km_per_s": 5.8, "lifetime_ps": 30, "percent_of_heat": 4.3}, {"branch": 3, "at": "q = (0, 0, 1/7)", "equivalent_wavevectors": 2, "frequency_cm-1": 41, "speed_km_per_s": 5.0, "lifetime_ps": 34, "percent_of_heat": 3.9}, {"branch": 3, "at": "q = (0, 1/9, 0)", "equivalent_wavevectors": 2, "frequency_cm-1": 42, "speed_km_per_s": 5.4, "lifetime_ps": 25, "percent_of_heat": 2.9}, {"branch": 2, "at": "q = (1/9, 1/9, 0)", "equivalent_wavevectors": 2, "frequency_cm-1": 28, "speed_km_per_s": 3.2, "lifetime_ps": 45, "percent_of_heat": 1.9}, {"branch": 1, "at": "q = (0, 1/9, 1/7)", "equivalent_wavevectors": 2, "frequency_cm-1": 27, "speed_km_per_s": 2.6, "lifetime_ps": 54, "percent_of_heat": 1.7}, {"branch": 3, "at": "q = (1/9, 0, −1/7)", "equivalent_wavevectors": 2, "frequency_cm-1": 67, "speed_km_per_s": 5.2, "lifetime_ps": 15, "percent_of_heat": 1.5}, {"branch": 3, "at": "q = (0, 1/9, 1/7)", "equivalent_wavevectors": 2, "frequency_cm-1": 50, "speed_km_per_s": 5.0, "lifetime_ps": 13, "percent_of_heat": 1.4}, {"branch": 2, "at": "q = (0, 1/9, −1/7)", "equivalent_wavevectors": 2, "frequency_cm-1": 35, "speed_km_per_s": 2.7, "lifetime_ps": 60, "percent_of_heat": 1.4}], "heat_capacity_weighted_anharmonic_linewidth_percent_of_frequency": 2.4, "cubic_forces_at_classical_thermal_displacements_percent_of_harmonic": 15, "four_phonon_percent_of_heat_carrying_phonons_scattering": 12, "tunnelling_percent_of_conductivity": 8}, "structure": {"cell": {"a": 4.992, "b": 5.451, "c": 5.873, "alpha": 71.35, "beta": 85.11, "gamma": 66.62}, "sites": [["Li", "2i", 0.4394, 0.0782, 0.2272], ["Cu", "1a", 0, 0, 0], ["W", "2i", 0.2243, 0.5395, 0.6616], ["O", "2i", 0.1599, 0.2926, 0.4309], ["O", "2i", 0.223, 0.229, 0.9102], ["O", "2i", 0.2603, 0.7511, 0.8234], ["O", "2i", 0.3549, 0.721, 0.3556]], "relaxed_in": "r²SCAN", "starting_structure": "a measured one from the Crystallography Open Database"}, "ground_state": {"method": "r²SCAN", "program": "dft", "energy_above_hull_meV_per_atom": 0, "magnetic_order": "antiferromagnetic"}, "notes_on_the_results": {"notes": ["The direction of the lowest principal value lies 41° from the normal to b and c.", "The conductivity would be 17% higher without four-phonon scattering, and unchanged in the relaxation-time approximation.", "Our own correction for the longest sound waves, which phono3py's mesh samples poorly, gives 14% of the conductivity.", "The grains' walls are taken to scatter every phonon. The conductivity in grains includes 0.37 W/(m K) of tunnelling, which was calculated again with the walls' scattering added to the modes' widths. The values by axis within one grain include tunnelling.", "Tunnelling isn't calculated again for the mean values without four-phonon scattering and with one isotope of each element, but is held at 0.37 W/(m K).", "By the fitted force constants, the lowest optical mode at Γ is 100 cm⁻¹, with 83% of its kinetic energy on Cu; and the lowest mode of the waves that double the cell, at q = (0, 1/2, 0), is 56 cm⁻¹, with 78% of its kinetic energy on W and 21% on O. A mode can be low because its atoms are heavy, so these shares needn't show which atom is held most loosely.", "A separate calculation of its harmonic spectrum, by frozen waves, found no imaginary mode at its own wavevectors.", "The remaining notes are on the crystal's structure and ground state.", "Without a U, the gap in r²SCAN of a compound with moments on an open d shell can be several times too narrow."]}, "run_times": {"this_property": ["Drawing of randomly displaced supercells: 4 s on 4 vCPUs (AMD EPYC).", "r²SCAN single point, 74 runs (spin-polarised): from 21 s (78 atoms, 2×2×2 k-mesh) to 83 s (130 atoms, 2×2×2 k-mesh) on 16 vCPUs (AMD EPYC), summing to 56 min.", "PBEsol+U single point, 3 runs (26 atoms, spin-polarised): from 6 s (36 k-points) to 19 s (160 k-points) on 16 vCPUs (AMD EPYC), summing to 32 s.", "PBEsol+U search for the lowest filling of the orbitals (26 atoms, 12 k-points, spin-polarised, light settings): 24 s on 4 vCPUs (AMD EPYC).", "PBEsol+U relaxation (26 atoms, 36 k-points, spin-polarised, 7 steps): 17 s on 16 vCPUs (AMD EPYC).", "PBEsol+U single point with band energies, 2 runs (26 atoms, 160 k-points, spin-polarised): 23 s (bands at 45 k-points) and 33 s (bands at 144 k-points) on 16 vCPUs (AMD EPYC).", "PBEsol+U DFPT permittivity and Born charges with their ground state (26 atoms, 64 k-points, further k-points of its own for the field's response, spin-polarised): 52 s on 16 vCPUs (AMD EPYC).", "phono3py and FourPhonon, phonon Boltzmann transport with three-phonon scattering and randomly sampled four-phonon processes, after a fit of force constants to given forces (13 atoms, 567 three-phonon q-points): 7.2 min on 16 vCPUs (Intel Xeon).", "Together these used 17 vCPU-hours."]}}